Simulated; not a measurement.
{"formula": "MgIn2S4", "space_group": "I-42m", "property": "spin–orbit splittings at the band edges", "method": {"name": "r²SCAN with spin–orbit coupling", "program": "dft", "known_error": "In our tests on 11 semiconductors with no atom heavier than tellurium, r²SCAN's split-off energies were typically 5% under the measured ones (in Carrier and Wei, arXiv:cond-mat/0403409), while its gaps are usually too narrow, and its spin splittings have had only one test against measurement (Sakano et al., arXiv:1205.3005)."}, "notes": ["The bands, and so the gap, were made self-consistent with spin–orbit coupling, with no atom moved.", "The remaining notes are on the crystal's structure and ground state.", "The gap in r²SCAN+rVV10 is typically 20 to 30% too narrow, by our tests."], "values": {"r²SCAN_gap_without_the_coupling_eV": 2.23, "r²SCAN_gap_with_the_coupling_eV": 2.21, "valence_top_at": "Γ", "conduction_bottom_at": "Γ", "valence_spin_splitting_meV": 0, "valence_spin_splitting_coefficient_α_eV_Å": "under 0.05", "conduction_spin_splitting_meV": 0, "conduction_spin_splitting_coefficient_α_eV_Å": "under 0.05"}, "structure": {"cell": {"a": 5.543, "c": 11.323}, "sites": [["Mg", "2a", 0, 0, 0], ["In", "4d", 0, 0.5, 0.25], ["S", "8i", 0.2378, 0.2378, 0.3831]], "relaxed_in": "r²SCAN+rVV10", "starting_structure": "a calculated one from the Alexandria database"}, "ground_state": {"method": "r²SCAN+rVV10", "program": "dft", "energy_above_hull_meV_per_atom": 60, "magnetic_order": "none"}, "notes_on_the_results": {"notes": ["Without the coupling, the valence edge at Γ has three levels within 215 meV. With it, the second pair of levels there lies 40 meV lower than the first, and the third 245 meV lower. The closest fit to one threefold level has a split-off energy of 69 meV. That doesn't count as a value, since unrelated levels can fit an energy so far under their spread by chance.", "Without the coupling, the conduction edge isn't a threefold level that lies clear of the other bands, so it gets no split-off energy.", "Spins at the valence edge: the band's two branches lie within 1 meV of each other. Near Γ they have no splitting that is linear in k, or one with a coefficient under 0.05 eV Å. The fit gives about 0.027, which is too small to be resolved here.", "Spins at the conduction edge: the band's two branches lie within 1 meV of each other. Near Γ they have no splitting that is linear in k, or one with a coefficient under 0.05 eV Å.", "The remaining notes are on the crystal's structure and ground state.", "The crystal lies 60 meV per atom above another structure of this formula, one from the Materials Project in space group Fd-3m."]}, "run_times": {"this_property": ["r²SCAN single point, 2 runs (7 atoms): 6 s (75 k-points) and 9 s (245 k-points) on 4 vCPUs (AMD EPYC).", "r²SCAN single point with band energies, 2 runs (7 atoms, 75 k-points): 8 s (bands at 3 k-points) and 10 s (bands at 38 k-points) on 4 vCPUs (AMD EPYC).", "r²SCAN+SOC single point with band energies (7 atoms, 75 k-points, with a search for the band edges over many further k-points): 12 s on 16 vCPUs (AMD EPYC).", "Together these used 5.4 vCPU-minutes."]}}